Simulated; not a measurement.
{"material": "amorphous SiO₂/largely crystalline HfO₂ with an oxide layer of 75% Tc and 25% Na", "family": "dipole layers between amorphous silica and largely crystalline hafnia", "design": {"dopant": "Na", "codopant": "Tc", "share": 75}, "added_cations_1e14_per_cm2": {"Na": 1.81, "Tc": 5.44}, "method": "Learned potentials made this structure. NEP89 quenched the two films, and PET-MAD relaxed them, and then, with every mass set to 25 u, melted the middle of the stack at 5000 K, held it at 3200 K for 4.5 ps, cooled it to 1400 K in 9 ps and then to 100 K, and relaxed it. r²SCAN at 500 eV (PAW, Γ point, dipole correction) then relaxed it for up to 12 steps, towards 0.12 eV/Å. Atoms tagged 0 stayed where the potentials put them, and those tagged 2 moved as one body. The undoped stacks' and crystalline oxides' values were calculated beforehand in the DFT code, with the same PAW files. A threshold shift is the vacuum step of a blank, which is the same stack with a layer of HfO₂, less this stack's. In trials with Tc alone, no chain of bonds joined the silica to the hafnia in 8 of 11 cells. The shift of such a cell is that of two separate faces with the oxide between them, and not of a bonded gate stack.", "check_against_measurements": "This method missed its check: for six elements, differences between mean shifts were 0.32 V off, where 0.25 was allowed and predicting no change gives 0.44. That supports a large change's direction, and not its size. The other quantities are unchecked. No measured shift was compared for Na. No measured shift was compared for Tc.", "limits": "There is no silicon channel, gate metal or fixed charge, and the layer was put at the interface by hand. The potentials have no explicit long-range electrostatics. PET-MAD's energies favour large dipoles more than r²SCAN's do, so it probably exaggerates differences between layers. The slab's free faces can set its gap. The melt's height is fixed by an assumed volume for each oxide, which the added thickness mostly repeats.", "note": "This is one small glass. Its step scatters from glass to glass by 0.6 to 1.2 V, depending on the layer, so only the mean of many is a prediction. A state's shares are as the DFT code divides it among the atoms, and another division would give other shares.", "zero_of_the_shifts": "The blank only adds HfO₂ to HfO₂, which should shift nothing, yet its vacuum step lies 0.26 ± 0.05 V from that of the stack with no layer, for an unknown cause. So the zero of these shifts is unsure by about that much, and those from the blank were mostly more negative than the measured ones.", "r2SCAN": {"vacuum_step_hafnia_less_silica_eV": -0.196, "slab_gap_eV": 1.132, "highest_filled_state_shares": {"O": 0.95, "Si": 0.0, "Hf": 0.05, "Tc": 0.0, "Na": 0.0}, "lowest_empty_state_shares": {"O": 0.46, "Si": 0.0, "Hf": 0.03, "Tc": 0.5, "Na": 0.0}, "threshold_shift_V": -0.688, "largest_force_left_eV_per_angstrom": 0.113, "dopants": {"Na": {"effective_coordination_number": 5.17, "oxygen_bond_angstrom": 2.335, "share_of_its_oxygens_on_Si": 0.09, "share_of_its_oxygens_on_Hf": 0.36}, "Tc": {"effective_coordination_number": 4.07, "oxygen_bond_angstrom": 1.729, "share_of_its_oxygens_on_Si": 0.0, "share_of_its_oxygens_on_Hf": 0.48}}, "Si_O_Si_bridges": 48, "oxygens_on_one_Si": 0, "O_O_bonds": 0}, "structure_from_the_learned_potentials": {"cell_angstrom": [10.5, 10.5, 31.0], "elements": "O Si O O O O Si O O O Si O O Si O O Si Si Si O O Si O O O Si Si O Si O O O Si O O Si Si O O Si O Si O Si O O O O Si Si O O Si O O Si O O Si O O O O O O O Si O O O Si O O O Hf O O O O O Hf O O Hf O O Hf O O O Hf O O O Hf O O O Hf O Hf O O O O O O O O O O O Hf O O Hf Hf Hf O O Hf O O Hf Hf Hf Hf Hf Hf Hf O O O Hf Hf Hf O O O O O O Hf O O O O Tc Tc O O Tc O O O Na O O O O Tc O O Tc O Na O O O O O O Tc O", "tags": "010010001011001101110100101100110100100110001000000100100001011101101111112212221112112212212112212111222112122222112122222121222111111121111212111111111111111111111111111111", "positions_angstrom": [[7.891, 5.193, 6.215], [9.34, 1.792, 10.288], [6.822, 0.282, 7.944], [1.609, 0.13, 7.895], [1.88, 1.554, 10.183], [0.536, 1.276, 5.774], [8.693, 3.921, 6.879], [8.406, 7.182, 7.916], [3.486, 9.004, 11.863], [0.491, 7.145, 7.808], [8.823, 4.685, 9.992], [7.815, 1.704, 9.763], [2.058, 3.404, 5.265], [9.74, 7.282, 8.855], [9.689, 6.089, 9.998], [7.059, 8.937, 9.826], [4.563, 2.6, 8.153], [2.353, 7.968, 11.299], [3.272, 5.103, 11.374], [7.304, 5.015, 10.493], [5.439, 8.671, 7.648], [9.959, 9.343, 11.095], [3.94, 5.146, 5.126], [1.858, 6.798, 5.535], [3.041, 5.209, 9.763], [4.308, 0.776, 5.825], [6.027, 5.966, 10.842], [0.902, 8.699, 11.58], [6.03, 9.64, 8.798], [7.02, 7.79, 5.742], [6.004, 9.778, 12.079], [3.946, 1.099, 11.838], [7.302, 1.797, 8.211], [9.834, 8.731, 9.585], [4.41, 7.724, 5.38], [0.564, 7.515, 6.212], [7.093, 8.706, 11.437], [9.622, 7.086, 5.584], [4.414, 2.258, 5.076], [3.169, 2.229, 10.906], [9.819, 0.499, 11.189], [1.221, 1.483, 8.697], [6.127, 2.892, 8.251], [3.434, 6.524, 5.862], [4.878, 5.177, 11.694], [3.928, 3.719, 7.199], [5.436, 10.142, 5.467], [4.317, 1.161, 7.416], [8.194, 6.815, 6.336], [3.628, 3.622, 5.61], [8.135, 2.38, 6.927], [2.514, 6.453, 11.975], [0.884, 2.815, 6.194], [3.536, 6.479, 7.472], [10.14, 1.553, 8.91], [1.424, 10.497, 6.273], [8.848, 4.271, 8.44], [2.868, 0.084, 5.537], [5.616, 8.594, 6.031], [9.468, 3.373, 10.796], [0.703, 9.109, 5.954], [6.578, 7.204, 11.738], [2.814, 3.572, 11.773], [4.816, 10.17, 9.771], [10.112, 3.799, 6.106], [4.106, 2.638, 9.68], [3.652, 6.544, 9.056], [1.507, 2.741, 7.71], [5.23, 6.571, 9.539], [8.633, 8.853, 11.93], [4.556, 10.121, 11.378], [2.774, 7.766, 9.722], [4.62, 7.543, 19.872], [1.406, 7.834, 14.984], [10.084, 0.574, 24.394], [8.336, 9.957, 24.108], [10.029, 5.841, 22.312], [6.584, 9.635, 25.919], [8.335, 7.234, 23.916], [8.332, 1.984, 23.908], [8.295, 5.067, 21.284], [2.514, 8.531, 21.505], [1.529, 4.844, 20.615], [4.833, 8.488, 25.497], [9.501, 1.646, 19.599], [8.705, 7.306, 20.654], [1.332, 8.49, 25.5], [1.332, 4.711, 24.11], [1.088, 7.307, 19.713], [4.833, 9.958, 24.105], [8.333, 3.235, 25.494], [3.024, 0.559, 22.28], [8.334, 4.709, 24.108], [9.726, 3.338, 21.522], [8.502, 8.793, 22.042], [3.084, 1.943, 25.864], [3.088, 7.194, 25.872], [3.01, 6.035, 15.956], [6.583, 5.823, 24.399], [6.659, 0.674, 22.204], [6.869, 7.832, 19.595], [4.412, 2.57, 20.579], [4.831, 4.71, 24.109], [6.58, 7.195, 25.867], [6.582, 1.943, 25.862], [10.495, 8.548, 22.098], [6.261, 1.23, 19.27], [4.829, 7.235, 23.912], [6.012, 9.196, 18.062], [4.831, 1.984, 23.908], [10.08, 1.942, 25.867], [1.333, 9.959, 24.107], [3.083, 0.574, 24.393], [1.33, 7.237, 23.918], [6.848, 5.933, 19.742], [9.733, 10.266, 18.788], [8.335, 8.487, 25.498], [0.154, 3.35, 19.788], [3.082, 9.636, 25.92], [1.33, 1.986, 23.91], [4.832, 3.235, 25.494], [10.085, 9.634, 25.923], [10.08, 7.192, 25.876], [1.208, 6.804, 21.733], [10.083, 5.825, 24.402], [1.248, 10.163, 21.761], [1.331, 3.237, 25.496], [6.585, 0.572, 24.392], [3.082, 5.825, 24.401], [3.001, 8.673, 19.562], [6.464, 8.294, 21.53], [0.609, 2.343, 14.88], [3.074, 6.141, 22.324], [8.396, 1.716, 21.465], [4.957, 6.684, 21.709], [4.779, 0.85, 21.366], [6.582, 4.383, 25.922], [6.585, 5.717, 22.324], [2.912, 8.243, 17.485], [10.006, 0.58, 22.308], [8.592, 8.457, 18.47], [10.082, 4.382, 25.924], [9.854, 6.898, 18.771], [3.081, 4.383, 25.924], [4.091, 10.247, 19.881], [8.696, 5.918, 17.15], [10.315, 10.237, 14.587], [3.039, 3.81, 21.0], [8.812, 4.174, 16.935], [10.268, 3.477, 17.604], [8.081, 0.417, 17.371], [1.527, 7.543, 16.621], [4.26, 4.992, 20.469], [0.295, 8.568, 17.383], [9.504, 5.058, 19.554], [4.158, 1.419, 14.413], [5.155, 4.825, 17.292], [2.662, 3.686, 17.483], [1.015, 10.05, 19.763], [7.493, 3.372, 17.642], [0.765, 0.787, 15.505], [2.988, 3.486, 22.615], [2.411, 0.316, 15.357], [3.714, 4.516, 16.443], [4.059, 3.545, 15.071], [5.924, 3.864, 19.304], [8.76, 3.848, 15.295], [1.988, 2.527, 20.147], [5.459, 1.012, 16.548], [0.245, 0.735, 17.205], [8.433, 10.057, 20.485], [7.313, 3.315, 21.02], [6.408, 0.369, 17.797], [0.803, 6.074, 17.249]]}, "structure_after_r2SCAN": {"cell_angstrom": [10.5, 10.5, 31.0], "elements": "O Si O O O O Si O O O Si O O Si O O Si Si Si O O Si O O O Si Si O Si O O O Si O O Si Si O O Si O Si O Si O O O O Si Si O O Si O O Si O O Si O O O O O O O Si O O O Si O O O Hf O O O O O Hf O O Hf O O Hf O O O Hf O O O Hf O O O Hf O Hf O O O O O O O O O O O Hf O O Hf Hf Hf O O Hf O O Hf Hf Hf Hf Hf Hf Hf O O O Hf Hf Hf O O O O O O Hf O O O O Tc Tc O O Tc O O O Na O O O O Tc O O Tc O Na O O O O O O Tc O", "tags": "010010001011001101110100101100110100100110001000000100100001011101101111112212221112112212212112212111222112122222112122222121222111111121111212111111111111111111111111111111", "positions_angstrom": [[7.891, 5.193, 6.215], [9.341, 1.796, 10.279], [6.822, 0.282, 7.944], [1.609, 0.13, 7.895], [1.875, 1.555, 10.181], [0.536, 1.276, 5.774], [8.693, 3.921, 6.879], [8.406, 7.182, 7.916], [3.492, 8.998, 11.845], [0.491, 7.145, 7.808], [8.827, 4.688, 9.992], [7.816, 1.714, 9.757], [2.058, 3.404, 5.265], [9.74, 7.282, 8.855], [9.696, 6.09, 9.993], [7.061, 8.933, 9.817], [4.563, 2.6, 8.153], [2.357, 7.96, 11.295], [3.278, 5.096, 11.371], [7.308, 5.016, 10.484], [5.439, 8.671, 7.648], [9.962, 9.344, 11.084], [3.94, 5.146, 5.126], [1.858, 6.798, 5.535], [3.05, 5.198, 9.757], [4.308, 0.776, 5.825], [6.032, 5.966, 10.834], [0.904, 8.69, 11.54], [6.03, 9.64, 8.798], [7.02, 7.79, 5.742], [6.01, 9.784, 12.061], [3.957, 1.101, 11.811], [7.302, 1.797, 8.211], [9.819, 8.734, 9.572], [4.41, 7.724, 5.38], [0.564, 7.515, 6.212], [7.095, 8.708, 11.429], [9.622, 7.086, 5.584], [4.414, 2.258, 5.076], [3.166, 2.227, 10.896], [9.82, 0.494, 11.153], [1.221, 1.483, 8.697], [6.127, 2.892, 8.251], [3.434, 6.524, 5.862], [4.886, 5.173, 11.679], [3.928, 3.719, 7.199], [5.436, 10.142, 5.467], [4.317, 1.161, 7.416], [8.194, 6.815, 6.336], [3.628, 3.622, 5.61], [8.135, 2.38, 6.927], [2.517, 6.444, 11.961], [0.884, 2.815, 6.194], [3.536, 6.479, 7.472], [10.138, 1.567, 8.895], [1.424, 10.497, 6.273], [8.848, 4.271, 8.44], [2.868, 0.084, 5.537], [5.616, 8.594, 6.031], [9.472, 3.374, 10.786], [0.703, 9.109, 5.954], [6.579, 7.206, 11.726], [2.816, 3.565, 11.76], [4.812, 10.165, 9.762], [10.112, 3.799, 6.106], [4.102, 2.637, 9.673], [3.655, 6.536, 9.056], [1.507, 2.741, 7.71], [5.236, 6.562, 9.526], [8.635, 8.857, 11.918], [4.558, 10.114, 11.371], [2.778, 7.758, 9.715], [4.788, 7.791, 19.254], [1.638, 8.133, 14.355], [10.173, 0.68, 23.748], [8.425, 10.064, 23.461], [10.138, 5.969, 21.663], [6.673, 9.742, 25.273], [8.424, 7.34, 23.269], [8.421, 2.09, 23.262], [8.4, 5.237, 20.664], [2.637, 8.668, 20.877], [1.598, 5.049, 19.954], [4.922, 8.594, 24.85], [9.603, 1.789, 18.983], [8.848, 7.468, 20.022], [1.422, 8.596, 24.854], [1.422, 4.817, 23.464], [1.151, 7.486, 19.063], [4.922, 10.065, 23.458], [8.422, 3.341, 24.848], [3.098, 0.713, 21.651], [8.423, 4.815, 23.461], [9.838, 3.46, 20.922], [8.64, 8.994, 21.423], [3.174, 2.049, 25.217], [3.177, 7.3, 25.226], [3.282, 6.47, 15.376], [6.672, 5.929, 23.752], [6.761, 0.825, 21.561], [7.027, 8.067, 18.985], [4.556, 2.838, 19.971], [4.92, 4.816, 23.462], [6.669, 7.301, 25.221], [6.672, 2.049, 25.215], [10.62, 8.666, 21.472], [6.479, 1.45, 18.686], [4.919, 7.341, 23.266], [6.16, 9.452, 17.465], [4.92, 2.09, 23.261], [10.169, 2.048, 25.22], [1.422, 10.066, 23.461], [3.172, 0.68, 23.746], [1.419, 7.343, 23.271], [7.003, 6.161, 19.079], [9.872, 10.423, 18.171], [8.424, 8.593, 24.852], [0.27, 3.487, 19.193], [3.171, 9.742, 25.274], [1.419, 2.093, 23.264], [4.921, 3.341, 24.847], [10.174, 9.74, 25.277], [10.17, 7.298, 25.23], [1.301, 6.947, 21.083], [10.172, 5.931, 23.755], [1.34, 10.291, 21.158], [1.421, 3.343, 24.85], [6.674, 0.678, 23.746], [3.171, 5.931, 23.754], [3.192, 8.94, 18.975], [6.625, 8.435, 20.954], [1.112, 2.654, 14.428], [3.179, 6.188, 21.631], [8.47, 1.886, 20.813], [5.093, 6.875, 21.074], [4.862, 1.146, 20.833], [6.672, 4.489, 25.275], [6.666, 5.844, 21.671], [3.055, 8.558, 16.905], [10.016, 0.608, 21.644], [8.772, 8.583, 17.789], [10.172, 4.488, 25.277], [9.945, 6.996, 18.174], [3.17, 4.489, 25.277], [4.263, 10.499, 19.332], [8.887, 6.034, 16.458], [10.458, 10.684, 14.029], [3.161, 4.109, 20.348], [9.0, 4.298, 16.272], [10.476, 3.693, 16.985], [8.268, 0.591, 16.745], [1.671, 7.9, 16.008], [4.404, 5.245, 19.754], [0.447, 8.969, 16.646], [9.579, 5.169, 18.922], [4.282, 1.715, 14.172], [5.518, 5.241, 16.541], [3.01, 4.242, 17.073], [1.156, 10.229, 19.154], [7.688, 3.507, 17.002], [1.002, 1.075, 15.012], [3.1, 3.648, 21.941], [2.58, 0.393, 14.945], [3.978, 4.959, 15.879], [4.129, 3.907, 14.531], [6.059, 4.099, 18.605], [8.974, 3.927, 14.639], [2.143, 2.772, 19.498], [5.647, 1.293, 15.994], [0.425, 1.065, 16.682], [8.492, 10.142, 19.769], [7.411, 3.492, 20.378], [6.606, 0.608, 17.21], [0.962, 6.407, 16.557]]}, "run_times": ["melt and quench of 2 cells with the learned potential PET-MAD, 64 runs (174 atoms): 2,402 to 5,936 s each on 4 vCPUs (AMD EPYC, Intel Xeon).", "r²SCAN relaxation, 128 runs (174 atoms): 200 to 1,229 s each on 16 vCPUs (AMD EPYC, Intel Xeon).", "HSE06 single point, 3 runs (174 atoms): 1,116 to 1,695 s each on 16 vCPUs (Intel Xeon)."]}